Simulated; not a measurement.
{"formula": "Ag2MgGeO4", "space_group": "I-4", "property": "point defect", "of": {"defect": "Al on Ge's site"}, "method": {"name": "HSE06 supercell at one k-point, with the atoms held where r²SCAN left them after a search in PBEsol, and corrected for its size", "program": "VASP 6.6.1, with our DFT code for the band gap and the permittivities, and pydefect 0.10.1 for the correction", "known_error": "Only two deep acceptors' levels were checked, which were 0.06 and 0.13 eV deeper than measured."}, "notes": ["Charges from +1 to −1 were calculated, in a supercell of 64 atoms whose images lie 10.1 Å apart. There, at one mean-value k-point, away from Γ, VASP relaxed eight defect structures with PBEsol, and then, with r²SCAN, the best at each charge that the defect held. A relaxation stops, often at its first step in the second functional, once it is predicted to gain under 4 meV more in the first or 8 meV in the second, and that gain is counted. One that runs out of steps may have up to 50 meV left. The size correction (after Kumagai and Oba) uses a static permittivity of 8.4 to 12.4 by axis.", "Only the nearest neighbours are listed, so longer bonds may be left out.", "The remaining notes are on the crystal's structure and ground state.", "r²SCAN puts Cu's and Ag's filled d levels too high, so such a compound's gap is typically 0.8 to 1.5 eV too narrow, and can close."], "structure": {"cell": {"a": 5.054, "c": 8.599}, "sites": [["Ag", "2a", 0, 0, 0], ["Ag", "2c", 0, 0.5, 0.25], ["Mg", "2b", 0, 0, 0.5], ["Ge", "2d", 0, 0.5, 0.75], ["O", "8g", 0.1624, 0.2665, 0.6324]], "relaxed_in": "r²SCAN", "starting_structure": "a calculated one from the Alexandria database"}, "values": {"host_band_gap_eV": 1.98, "stable_charges": [0, -1], "transition_levels": [{"charges": "0/-1", "above_valence_band_eV": 0.72, "below_conduction_band_eV": 1.26}]}, "ground_state": {"method": "r²SCAN", "program": "our DFT code", "energy_above_hull_meV_per_atom": 42, "magnetic_order": "none"}, "notes_on_the_results": {"notes": ["VASP then ran HSE06 on three of the defect's structures and on the perfect cell, with the atoms held. Those are the states that were stable in r²SCAN or might become so, and the hybrid hasn't tested any other charge. The valence-band top is the perfect cell's highest level, moved by r²SCAN's step from its k-point to the true top, and the gap of 2.0 eV is HSE06's by our DFT code.", "As the Fermi level rises through the gap, the defect's charge goes from 0 to −1. (0/−1) lies 0.72 eV above the valence-band top and 1.26 eV below the conduction-band bottom. No positive state was found to be stable in the gap.", "Counting from the valence-band top, the study from r²SCAN's energies, in the same gap, has (0/−1) at 1.21 eV.", "At a charge of −1, it has 4 O at 1.76 Å, where Ge had 4 O at 1.76 Å. At a charge of 0, with one unpaired electron and 62% of the atoms' spin on one Ag and one O, it has 4 O at 1.75 to 1.81 Å, where Ge had 4 O at 1.76 Å."]}, "run_times": {"this_property": ["Our DFT code, r²SCAN single point (8 atoms, 75 k-points): 3 s on 4 vCPUs (AMD EPYC 9R05).", "Our DFT code, HSE06 single point with band energies (8 atoms, 128 k-points, bands at 1 k-point): 35 s on 16 vCPUs (Intel Xeon).", "Our DFT code, r²SCAN single point with band energies (8 atoms, 6×6×6 k-mesh, bands at 4 k-points): 6 s on 4 vCPUs (Intel Xeon 6975P-C).", "Our DFT code, r²SCAN DFPT Γ-point phonons, permittivity and Born charges with their ground state (8 atoms, 6×6×6 k-mesh, further k-points of its own for the field's response): 1.9 min on 4 vCPUs (AMD EPYC 9R45).", "pydefect, finite-size charge corrections, 15 runs: 2 to 3 s each on 4 vCPUs, summing to 33 s.", "Its runs, timed or not, include those on the perfect crystal, and the semilocal search for the defect's structures."]}}